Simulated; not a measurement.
{"formula": "ScTi2TaC4", "space_group": "I4/mmm", "property": "Bader charges", "method": {"name": "r²SCAN, with Bader's analysis of the density", "program": "our DFT code", "known_error": "In our tests on over 100 crystals, our DFT code's and VASP's mean charges of an element differed by 0.01 e in the median, and by about 0.3 e at most, in perchlorates, where our DFT code's match a calculation with all the electrons."}, "notes": ["A Bader charge is not an oxidation state: in a salt it's usually smaller, and in an alloy it also counts how the atoms share the space.", "Our own script averages the atoms' charges, and gives any maximum of the density on a bond between two like atoms of a non-metal or metalloid to those atoms.", "Electrons between the atoms, as in an electride, count as an atom's unless the density has a maximum there.", "The values leave out spin–orbit coupling."], "structure": {"cell": {"a": 4.43, "c": 8.893}, "sites": [["Sc", "2a", 0, 0, 0], ["Ti", "4d", 0, 0.5, 0.25], ["Ta", "2b", 0, 0, 0.5], ["C", "4c", 0, 0.5, 0], ["C", "4e", 0, 0, 0.2555]], "relaxed_in": "r²SCAN", "starting_structure": "a calculated one from the Alexandria database"}, "values": {"mean_charges_e": {"Sc": 1.69, "Ti": 1.8, "Ta": 2.1, "C": -1.85}, "mean_basin_volumes_Å3": {"Sc": 8.3, "Ti": 8.2, "Ta": 10.7, "C": 13.0}}, "ground_state": {"method": "r²SCAN", "program": "our DFT code", "energy_above_hull_meV_per_atom": 41, "magnetic_order": "none"}, "run_times": {"this_property": ["Our DFT code, r²SCAN single point with Bader charges (8 atoms, 1,024 k-points): 16 s on 4 vCPUs (AMD EPYC)."]}}